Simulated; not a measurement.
{"formula": "Ni8Rh2Zn", "space_group": "C2/m", "property": "band gap", "method": {"name": "HSE06, without phonons or spin–orbit coupling", "program": "dft", "known_error": "In our tests HSE06 closed several narrow gaps, of up to 0.3 eV, and an optical one of 0.75 eV. A zero can also be false where the real crystal has a lower symmetry."}, "notes": ["The remaining notes are on the crystal's structure and ground state.", "r²SCAN can give a metal moments that are too large, or that the real one lacks, and can choose the wrong order."], "caution": "The crystal's structure or ground state is in some doubt; see the notes after the results.", "values": {"band_gap_eV": 0.0}, "structure": {"cell": {"a": 12.851, "b": 3.582, "c": 5.667, "beta": 105.63}, "sites": [["Ni", "4i", 0.0877, 0, 0.4554], ["Ni", "4i", 0.1804, 0, 0.9121], ["Ni", "4i", 0.3657, 0, 0.821], ["Ni", "4i", 0.4554, 0, 0.2764], ["Rh", "4i", 0.2741, 0, 0.3563], ["Zn", "2a", 0, 0, 0]], "relaxed_in": "r²SCAN", "starting_structure": "a calculated one from the Alexandria database"}, "ground_state": {"method": "r²SCAN", "program": "dft", "energy_above_hull_meV_per_atom": 49, "band_gap_eV": 0.0, "magnetic_order": "ferromagnetic"}, "notes_on_the_results": {"notes": ["Neither spin has a gap at the Fermi level in HSE06.", "The remaining notes are on the crystal's structure and ground state.", "The ground state leaves out spin–orbit coupling, which is strong on Rh, and can change or remove the moments, and with them the order and any gap."]}, "run_times": {"this_property": ["HSE06 single point with band energies (11 atoms, 135 k-points, bands at 16 k-points, spin-polarised): 3.8 min on 16 vCPUs (Intel Xeon).", "HSE06 single point (11 atoms, 135 k-points, spin-polarised): 4.8 min on 16 vCPUs (Intel Xeon).", "Together these used 2.3 vCPU-hours."]}}